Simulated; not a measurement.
{"formula": "SrPt2S4", "space_group": "P2_1/m", "property": "surface energy and band edges", "of": {"face": "(0 1 0)", "termination": "half a plane of PtS2, with SrPtS2 at 1.69 Å, PtS2 at 3.40 Å and SrPtS2 at 5.12 Å beneath it as cut"}, "method": {"name": "r²SCAN on a slab, with HSE06 for the band edges that are marked so", "program": "dft", "known_error": "In our tests on ten faces, ionisation energies were on average 0.4 eV off in HSE06 and 0.8 in r²SCAN, and up to 1.1 and 1.7 too low (MgO), and seven faces' affinities 0.3 and 0.4 eV off on average, and up to 0.9 and 1.2; the surface energy is untested."}, "notes": ["The band edges are the crystal's own, and leave out the face's states in the gap.", "The cut leaves half of one plane on each side, and a face that ends in a whole plane can have very different values.", "The slab is bare and stoichiometric. A learned potential (PET-OMat) chose its cut and starting positions, from which r²SCAN relaxed it, with its middle held. A reconstruction may have been missed.", "The values leave out spin–orbit coupling.", "The remaining notes are on the crystal's structure and ground state.", "The gap in r²SCAN is typically 20 to 30% too narrow, by our tests."], "caution": "Some of these results are doubtful; see the notes after them.", "values": {"surface_energy_J_per_m2": 0.93, "ionisation_energy_eV": 5.89, "electron_affinity_eV": 4.56, "ionisation_energy_hse06_eV": 6.32, "electron_affinity_hse06_eV": 4.29, "gap_at_face_eV": 0.77, "filled_surface_states_above_valence_top_eV": 0.31, "empty_surface_states_below_conduction_bottom_eV": 0.25, "tensile_surface_stress_averaged_over_directions_N_per_m": 0.2, "outer_atoms_move_out_from_slab_middle_A": {"S": {"least": -0.19, "greatest": 0.62}, "Pt": -0.43}}, "structure": {"cell": {"a": 6.748, "b": 6.879, "c": 6.829, "beta": 107.94}, "sites": [["Sr", "2e", 0.294, 0.25, 0.5018], ["Pt", "2a", 0, 0, 0], ["Pt", "2e", 0.5105, 0.25, 0.0013], ["S", "2e", 0.0232, 0.25, 0.7789], ["S", "2e", 0.7966, 0.25, 0.4902], ["S", "4f", 0.3602, 0.0075, 0.1449]], "relaxed_in": "r²SCAN", "starting_structure": "a guess, made by putting other elements into a known structure and scaling its cell", "slab": {"atoms": 84, "thickness_A": 20.6, "surface_cell": {"a": 6.83, "b": 13.12, "gamma": 78.2}}}, "ground_state": {"method": "r²SCAN", "program": "dft", "energy_above_hull_meV_per_atom": 80, "magnetic_order": "none"}, "notes_on_the_results": {"notes": ["Relaxing forms new Pt–S bonds of 2.22 Å in place of severed ones.", "It moves S atoms by up to 2.3 Å, so the values are of a face that has rearranged, and may no longer end as it was cut.", "The cut breaks 9.1 Pt–S (2.33 Å) and 9.1 Sr–S (3.31 to 3.50 Å) bonds per nm², for the two new faces together.", "Another cut of this face gives 0.93 J/m²."]}, "run_times": {"this_property": ["The learned potential PET-OMat, first guess at the structure, which DFT may not use (14 atoms): 9 s on 4 vCPUs (AMD EPYC).", "The learned potential PET-OMat, screening and relaxations of candidate slabs, 3 runs (at most 128 atoms): from 2.3 min (1 face) to 13 min (14 faces) on 16 vCPUs (AMD EPYC), summing to 19 min.", "r²SCAN relaxation in a fixed cell, 9 runs (cell with vacuum): from 23 s (28 atoms, 9 k-points, 6 steps) to 4.7 min (84 atoms, 18 k-points, 7 steps) on 16 vCPUs (Intel Xeon), summing to 16 min.", "r²SCAN single point, 6 runs: from 13 s (14 atoms, 36 k-points) to 51 s (28 atoms, 9 k-points, cell with vacuum) on 4 vCPUs (Intel Xeon), summing to 3.0 min.", "r²SCAN single point, 16 runs: from 11 s (14 atoms, 150 k-points) to 3.8 min (84 atoms, 45 k-points, cell with vacuum) on 16 vCPUs (Intel Xeon), summing to 22 min.", "r²SCAN single point with band energies, 4 runs (cell with vacuum): from 45 s (42 atoms, 9 k-points, bands at 16 k-points) to 6.0 min (84 atoms, 45 k-points, bands at 17 k-points) on 16 vCPUs (Intel Xeon), summing to 11 min.", "r²SCAN single point with band energies, 2 runs (14 atoms, bands at 1 k-point): 12 s (3×3×3 k-mesh) and 18 s (48 k-points) on 4 vCPUs (Intel Xeon).", "HSE06 single point with band energies (14 atoms, 48 k-points, bands at 1 k-point): 27 s on 16 vCPUs (Intel Xeon).", "HSE06 single point, 4 runs (cell with vacuum): from 45 s (28 atoms, 4 k-points) to 8.3 min (56 atoms, 6 k-points) on 16 vCPUs (Intel Xeon), summing to 18 min.", "Together these used 23 vCPU-hours.", "These runs were for 5 cuts of its faces together."]}}